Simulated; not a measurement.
{"series": "added HF (3/4 for each (1×1) cell), on bare (100) faces of the class: group IV", "what_changes": "the material, and with it the slab's cell and thickness", "about": "These values are gathered from the members' own records, and the series may have further members that aren't given here. A pair of members is compared in the methods that have both. The methods disagree on it if two put it in opposite orders, each by more than any stated margin, and it's otherwise too close to tell if one is within that margin. Signs are counted likewise. A percentage is null where the mean size is within the margin. Agreement between methods doesn't show that they're right.", "quantities": [{"quantity": "the mean energy of HF(g) → HF(surface, split or whole), in eV", "methods_and_checks": ["r²SCAN+rVV10, on the lowest structures that a search on learned potentials and DFT's relaxations found. A mean or a change counts from the starting surface. RPBE, rev-vdW-DF2 and HSE06 are single points on the r²SCAN+rVV10 structures and lattice, and of those only rev-vdW-DF2 has dispersion. The cell keeps the untreated lattice, so a modified layer can be strained. Energies have no zero-point, thermal or spin–orbit terms, and none is a barrier. Against measurements, r²SCAN+rVV10 overbound atoms on metals by a mean 12% of their bonds (28% for halogens), where RPBE erred by 5%, and its shifts of levels were off by 38%. Both missed our marks. No binding energy was checked on a semiconductor."], "members": [{"member": "bare Ge(100), with buckled dimers (p(2×2)), at 4.7 per nm²", "note": "Back bonds broken in the cell: 2. Added atoms that lie beneath a neighbour: 0. Still whole: 0 of the 6 HF.", "r²SCAN+rVV10": -1.42, "RPBE": -0.71, "rev-vdW-DF2": -1.06, "HSE06": -1.12}, {"member": "bare Si(100), with buckled dimers (p(2×2)), at 5.1 per nm²", "note": "Back bonds broken in the cell: 2. Added atoms that lie beneath a neighbour: 0. Atoms other than H, N, O, S and halogens that lie over 1.2 Å from the starting places that they best match: 2 Si (up to 1.3 Å). Still whole: 0 of the 6 HF.", "r²SCAN+rVV10": -2.7, "RPBE": -2.08, "rev-vdW-DF2": -2.43, "HSE06": -2.46}, {"member": "bare Si₀.₅Ge₀.₅(100), with buckled dimers (p(2×2)), at 4.9 per nm²", "note": "Back bonds broken in the cell: 5. Added atoms that lie beneath a neighbour: 0. Atoms other than H, N, O, S and halogens that lie over 1.2 Å from the starting places that they best match: 1 Ge (up to 4.2 Å) and 1 Si (up to 5.5 Å; 1 lifted by over 1.5 Å, and at most 2.7). Still whole: 0 of the 6 HF. New bonds among the surface's own atoms: 2 Ge–Ge and 1 Ge–Si.", "r²SCAN+rVV10": -2.41, "RPBE": -1.81, "rev-vdW-DF2": -2.07, "HSE06": -2.2}, {"member": "bare diamond(100), with symmetric dimers (2×1), at 11.9 per nm²", "note": "The added atoms lie on the surface, and break none of its back bonds. Still whole: 4 of the 12 HF.", "r²SCAN+rVV10": -2.32, "RPBE": -1.82, "rev-vdW-DF2": -2.14, "HSE06": -2.19}], "agreement": {"margin": 0.03, "all methods": {"on_each_member's_sign": {"agree": 4, "disagree": 0}, "on_each_pair's_order": {"agree": 5, "disagree": 1}}, "RPBE against r²SCAN+rVV10": {"on_each_member's_sign": {"agree": 4, "disagree": 0}, "on_each_pair's_order": {"agree": 5, "disagree": 0, "too_close_to_tell": 1}, "mean_difference": 0.607, "mean_absolute_difference_as_percent_of_the_mean_size": 27.5, "mean_absolute_difference_in_changes_between_members_as_percent_of_their_mean_size": 16.5}, "rev-vdW-DF2 against r²SCAN+rVV10": {"on_each_member's_sign": {"agree": 4, "disagree": 0}, "on_each_pair's_order": {"agree": 5, "disagree": 1}, "mean_difference": 0.287, "mean_absolute_difference_as_percent_of_the_mean_size": 13.0, "mean_absolute_difference_in_changes_between_members_as_percent_of_their_mean_size": 15.5}, "HSE06 against r²SCAN+rVV10": {"on_each_member's_sign": {"agree": 4, "disagree": 0}, "on_each_pair's_order": {"agree": 5, "disagree": 0, "too_close_to_tell": 1}, "mean_difference": 0.22, "mean_absolute_difference_as_percent_of_the_mean_size": 9.9, "mean_absolute_difference_in_changes_between_members_as_percent_of_their_mean_size": 13.7}}}, {"quantity": "the rise of the vacuum level over the slab's inside, in eV", "methods_and_checks": [{"for": ["bare Ge(100), with buckled dimers (p(2×2)), at 4.7 per nm²", "bare Si(100), with buckled dimers (p(2×2)), at 5.1 per nm²", "bare Si₀.₅Ge₀.₅(100), with buckled dimers (p(2×2)), at 4.9 per nm²"], "about": "r²SCAN+rVV10, on the lowest structures that a search on learned potentials and DFT's relaxations found. A mean or a change counts from the starting surface. RPBE, rev-vdW-DF2 and HSE06 are single points on the r²SCAN+rVV10 structures and lattice, and of those only rev-vdW-DF2 has dispersion. The cell keeps the untreated lattice, so a modified layer can be strained. Energies have no zero-point, thermal or spin–orbit terms, and none is a barrier. Against measurements, r²SCAN+rVV10 overbound atoms on metals by a mean 12% of their bonds (28% for halogens), where RPBE erred by 5%, and its shifts of levels were off by 38%. Both missed our marks. No binding energy was checked on a semiconductor. A rebuilt layer's shift of levels depends on the structure that its search ended in, which all the methods share. In 76 such layers a second search moved it by a mean 22% (0.24 eV) in r²SCAN+rVV10, and by up to 2 eV, with a change of sign. It moved 78 plain overlayers' shifts by a mean 4%, and seven of those by 0.05 to 0.5 eV."}, {"for": ["bare diamond(100), with symmetric dimers (2×1), at 11.9 per nm²"], "about": "r²SCAN+rVV10, on the lowest structures that a search on learned potentials and DFT's relaxations found. A mean or a change counts from the starting surface. RPBE, rev-vdW-DF2 and HSE06 are single points on the r²SCAN+rVV10 structures and lattice, and of those only rev-vdW-DF2 has dispersion. The cell keeps the untreated lattice, so a modified layer can be strained. Energies have no zero-point, thermal or spin–orbit terms, and none is a barrier. Against measurements, r²SCAN+rVV10 overbound atoms on metals by a mean 12% of their bonds (28% for halogens), where RPBE erred by 5%, and its shifts of levels were off by 38%. Both missed our marks. No binding energy was checked on a semiconductor."}], "members": [{"member": "bare Ge(100), with buckled dimers (p(2×2)), at 4.7 per nm²", "r²SCAN+rVV10": 0.47, "RPBE": 0.56, "rev-vdW-DF2": 0.6, "HSE06": 0.56}, {"member": "bare Si(100), with buckled dimers (p(2×2)), at 5.1 per nm²", "r²SCAN+rVV10": 0.23, "RPBE": 0.27, "rev-vdW-DF2": 0.3, "HSE06": 0.3}, {"member": "bare Si₀.₅Ge₀.₅(100), with buckled dimers (p(2×2)), at 4.9 per nm²", "r²SCAN+rVV10": 0.42, "RPBE": 0.51, "rev-vdW-DF2": 0.53, "HSE06": 0.53}, {"member": "bare diamond(100), with symmetric dimers (2×1), at 11.9 per nm²", "r²SCAN+rVV10": 0.22, "RPBE": 0.15, "rev-vdW-DF2": 0.12, "HSE06": 0.28}], "agreement": {"margin": 0.03, "all methods": {"on_each_member's_sign": {"agree": 4, "disagree": 0}, "on_each_pair's_order": {"agree": 4, "disagree": 0, "too_close_to_tell": 2}}, "RPBE against r²SCAN+rVV10": {"on_each_member's_sign": {"agree": 4, "disagree": 0}, "on_each_pair's_order": {"agree": 5, "disagree": 0, "too_close_to_tell": 1}, "mean_difference": 0.0375, "mean_absolute_difference_as_percent_of_the_mean_size": 21.6, "mean_absolute_difference_in_changes_between_members_as_percent_of_their_mean_size": 56.4}, "rev-vdW-DF2 against r²SCAN+rVV10": {"on_each_member's_sign": {"agree": 4, "disagree": 0}, "on_each_pair's_order": {"agree": 5, "disagree": 0, "too_close_to_tell": 1}, "mean_difference": 0.0525, "mean_absolute_difference_as_percent_of_the_mean_size": 30.6, "mean_absolute_difference_in_changes_between_members_as_percent_of_their_mean_size": 77.7}, "HSE06 against r²SCAN+rVV10": {"on_each_member's_sign": {"agree": 4, "disagree": 0}, "on_each_pair's_order": {"agree": 4, "disagree": 0, "too_close_to_tell": 2}, "mean_difference": 0.0825, "mean_absolute_difference_as_percent_of_the_mean_size": 24.6, "mean_absolute_difference_in_changes_between_members_as_percent_of_their_mean_size": 18.1}}}]}